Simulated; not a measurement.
{"formula": "Sb2Te2S", "space_group": "R-3m", "property": "point defect", "of": {"defect": "Te vacancy"}, "method": {"name": "DD-RSH-CAM supercell at one k-point, with the atoms held where r²SCAN+rVV10 left them after a search in PBEsol, and corrected for its size", "program": "VASP 6.6.1, with our DFT code for the band gap and the permittivities, and pydefect 0.10.1 for the correction", "known_error": "Seven anion vacancies' levels were 0.2 eV from measured ones on average."}, "notes": ["Those differ slightly, which adds to the error of any difference between the runs, and can by itself fail a check.", "Charges from +2 to 0 were calculated, in a supercell of 50 atoms whose images lie 11.0 Å apart. There, at one mean-value k-point, away from Γ, VASP relaxed seven defect structures with PBEsol, and then, with r²SCAN+rVV10, the best at each charge that the defect held. A relaxation stops, often at its first step in the second functional, once it is predicted to gain under 4 meV more in the first or 8 meV in the second, and that gain is counted. One that runs out of steps may have up to 50 meV left. The size correction (after Kumagai and Oba) uses a static permittivity of 17 to 156 by axis, from our DFT code's perturbation theory with r²SCAN. That functional gives this crystal a direct gap of only 0.30 eV, so the permittivity is a rough one, from a coarse k-mesh that avoids the points of high symmetry.", "The remaining notes are on the crystal's structure and ground state.", "Without spin–orbit coupling, a narrow gap in r²SCAN+rVV10 of a compound of Sb, Te, Hg or Tl can be too wide as well as too narrow.", "With spin–orbit coupling a gap in r²SCAN+rVV10 is usually too narrow, so it needn't be nearer the real one than the gap without."], "caution": "Some of these results are doubtful; see the notes after them.", "structure": {"cell": {"a": 4.156, "c": 30.055}, "sites": [["Sb", "6c", 0, 0, 0.3887], ["Te", "6c", 0, 0, 0.2199], ["S", "3a", 0, 0, 0]], "relaxed_in": "r²SCAN+rVV10", "starting_structure": "a calculated one from the Alexandria database"}, "values": {"host_band_gap_eV": 0.31, "stable_charges": null, "transition_levels": [{"charges": "+2/+1", "above_valence_band_eV": null, "below_conduction_band_eV": null}, {"charges": "+1/0", "above_valence_band_eV": null, "below_conduction_band_eV": null}]}, "ground_state": {"method": "r²SCAN+rVV10", "program": "our DFT code", "energy_above_hull_meV_per_atom": 2, "magnetic_order": "none"}, "notes_on_the_results": {"notes": ["VASP then ran DD-RSH-CAM on two of the defect's structures and on the perfect cell, with the atoms held. Those are the states that were stable in r²SCAN or might become so, and the hybrid hasn't tested any other charge. The valence-band top is the perfect cell's highest level, moved by r²SCAN's step from its k-point to the true top, and the gap of 0.3 eV is DD-RSH-CAM's by our DFT code. Spin–orbit coupling is left out, and may narrow that gap by up to a few tenths of an eV. DD-RSH-CAM's share of exact exchange falls from 100% at short range to 4% at long range, which is the inverse of the crystal's electronic permittivity, and is half way between at 0.4 Å.", "As the Fermi level rises through the gap, the defect's charge seems to go from +2 to +1, then 0. (+2/+1) isn't settled: at a charge of +1, not every starting structure settled in the search for a distortion that traps its electron. (+1/0) isn't settled: at a charge of +1, not every starting structure settled in the search for a distortion that traps its electron. It isn't known whether the defect can turn negative.", "Counting from the valence-band top, the study from r²SCAN+rVV10's energies, in HSE06's gap of 0.5 eV, has (+2/0) unsettled at 0.29 eV.", "At a charge of +2, its 3 nearest Sb (at first 2.97 Å away) move about 0.05 Å outwards."]}, "run_times": {"this_property": ["Our DFT code, r²SCAN DFPT permittivity and Born charges with their ground state (5 atoms, 338 k-points, further k-points of its own for the field's response): 46 s on 16 vCPUs (AMD EPYC).", "Our DFT code, RPA@r²SCAN dielectric matrix at one q-point with its ground state (5 atoms, 4 k-points, 1,345 empty bands, 150 eV screening cutoff): 11 s on 16 vCPUs (AMD EPYC).", "Our DFT code, DD-RSH-CAM single point (5 atoms, 100 k-points): 28 s on 16 vCPUs (AMD EPYC).", "Our DFT code, DD-RSH-CAM's screened stand-in single point with band energies, 4 runs (5 atoms, 100 k-points): from 42 s (bands at 3 k-points) to 53 s (bands at 4 k-points) on 16 vCPUs (AMD EPYC), summing to 3.2 min.", "Our DFT code, r²SCAN single point, 2 runs (5 atoms): 6 s (100 k-points) and 8 s (338 k-points) on 4 vCPUs (AMD EPYC).", "Our DFT code, r²SCAN single point with band energies, 4 runs (5 atoms): from 4 s (121 k-points, bands at 4 k-points) to 7 s (169 k-points, bands at 88 k-points) on 4 vCPUs (AMD EPYC), summing to 23 s.", "Our DFT code, HSE06 single point with band energies (5 atoms, 100 k-points, bands at 4 k-points): 38 s on 16 vCPUs (AMD EPYC).", "Our DFT code, r²SCAN DFPT permittivity and Born charges with their ground state (5 atoms, 64 k-points): 3.6 min on 4 vCPUs (AMD EPYC).", "Our DFT code, r²SCAN DFPT Γ-point phonons with their ground state (5 atoms, 64 k-points): 7.0 min on 4 vCPUs (AMD EPYC).", "pydefect, finite-size charge corrections, 6 runs: 2 to 4 s each on 4 vCPUs (AMD EPYC), summing to 20 s.", "Its runs, timed or not, include those on the perfect crystal, and the semilocal search for the defect's structures."]}}